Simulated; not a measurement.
{"formula": "Sr2AgIrO6", "space_group": "P-1", "property": "magnetic ground state among collinear orders", "method": {"name": "r²SCAN", "program": "dft", "known_error": "On insulators without a U in our tests, it told rightly whether a magnet has a net moment or is an antiferromagnet in 124 of 135, missed measured ordered moments by 0.4 μB on average, and gave an order to 9 of 22 that really have none. Its competing phases and elements may have used one too. Put on one zero, their energies agreed within 0.13 meV per atom in nine of ten, but about one magnetic run in fifty ended in another state."}, "notes": ["The moments are spins alone, and a site's is that within a sphere whose radius is about 0.4 of its atom's shortest bond. That holds only a third to three quarters of a 4d or 5d ion's spin.", "A label such as O2 counts that element's sites, in the structure's order.", "The values with spin–orbit coupling rest on a further run, with no atom moved and the spins started along c. All the others leave it out.", "The magnetic orders were compared without spin–orbit coupling, which is strong on Ir, and can change which is lowest."], "caution": "Some of these results are doubtful; see the notes after them.", "values": {"magnetic_order": "antiferromagnetic", "kind_of_order_is_decided_in_this_method": false, "net_moment_μB_per_formula_unit": 0.0, "site_moments_μB": {"Ag": [0.28, -0.28], "Ir": [1.0, -1.0], "O2": [0.23, -0.23], "O5": [0.25, -0.25], "O4": [0.03, -0.03], "O3": [0.04, -0.04], "O1": [0.05, -0.05], "O6": [0.18, -0.18]}, "with_spin_orbit": {"sizes_of_spin_moments_μB": {"Ag": 0.28, "Ir": 0.94, "O": {"from": 0.03, "to": 0.24}}}, "without_it_on_the_same_k_points": {"sizes_of_spin_moments_μB": {"Ag": 0.28, "Ir": 1.0, "O": {"from": 0.03, "to": 0.25}}}}, "structure": {"cell": {"a": 5.815, "b": 6.119, "c": 7.799, "alpha": 86.46, "beta": 87.59, "gamma": 82.81}, "sites": [["Ag", "2i", 0.2419, 0.2532, 0.2514], ["Sr", "2i", 0.2573, 0.7398, 0.4898], ["Sr", "2i", 0.2634, 0.7755, 0.0044], ["Ir", "2i", 0.2397, 0.2516, 0.7514], ["O", "2i", 0.0615, 0.5789, 0.2557], ["O", "2i", 0.0896, 0.0024, 0.6998], ["O", "2i", 0.1742, 0.187, 0.9926], ["O", "2i", 0.3077, 0.3206, 0.5107], ["O", "2i", 0.3982, 0.4931, 0.7992], ["O", "2i", 0.4655, 0.94, 0.2383]], "relaxed_in": "r²SCAN", "starting_structure": "a calculated one from the Alexandria database"}, "ground_state": {"method": "r²SCAN", "program": "dft", "energy_above_hull_meV_per_atom": 28}, "notes_on_the_results": {"notes": ["By their coarse meshes of k-points, the list's energies can be several meV off.", "The crystal's relaxation began in space group R3 with 10 atoms in the primitive cell, and didn't keep that symmetry.", "The magnetic order is undecided, since the states that were compared may fill their orbitals differently. The values are for the one that ends lowest. Spins are parallel out to 5.52 Å, and opposed in all of the Ir–Ir pairs at 5.56 Å and in all at 5.67 Å. The spins form (010) layers 3.0 Å apart, two up and two down. The pairs that O bridges at over 140° are Ag–O–Ir at 3.86 Å (144°) and 3.90 Å (145 to 146°), all opposed; and Ag–O–Ir at 4.04 Å (155°) and 4.42 Å (152°), all parallel.", "This is the lowest state found from 21 collinear starts. The list's distances and energies, per Ir, are from rougher runs with fewer k-points, on one structure from earlier in the search, far from the final one. With the two compared states relaxed and with the full k-points, this state lies 185 meV per Ir below parallel spins. The order that is lowest in the list ends 2.4 meV per Ir above this one. The list leaves out further states, from −0.3 up.", "This order ends lower than in the list, after a relaxation that strains the crystal by up to 9.5% and shifts atoms by up to 0.47 Å.", "A start with parallel spins that is relaxed from this order's structure ends 6.6 meV per Ir above it. So the larger difference holds a change of structure, and isn't only a coupling of the spins.", "The starting structure's symmetry leaves electrons in a partly filled degenerate level, which this order's lower symmetry splits. Parallel spins weren't found with it split alike, so the difference between the two isn't a coupling of spins alone.", "Without a U, the gap in r²SCAN of a compound with moments on an open d shell can be several times too narrow."]}}